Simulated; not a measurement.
{"property": "capture of carriers at a defect's level", "host": "zinc-blende GaAs", "formula": "GaAs", "space_group": "F-43m", "defect": "O on a site of As next to Te on a site of As", "symbol": "O_As–Te_As", "level": "(+2/+1)", "series": ["Capture at the levels of O_As–Te_As in zinc-blende GaAs", "Capture at the (+2/+1) level of O_As in zinc-blende GaAs, alone and with a neighbouring defect", "Capture at the (+2/+1) level of Te_As in zinc-blende GaAs, alone and with a neighbouring defect"], "method": "Every value is calculated by DFT, and not measured, in our plane-wave PAW DFT code. Each is under its method's name: the screened hybrid HSE06; DD-r²SCAN, which is r²SCAN with a share of 1/ε∞ = 0.086 of unscreened exact exchange; the middle-range hybrid HISS; or plain r²SCAN, whose gap is too narrow. The cell has 216 sites, on r²SCAN's lattice, with one mean-value k-point and smooth cutoffs centred on 510 eV (HSE06 and HISS) and 540 eV (DD-r²SCAN and r²SCAN). The defect's runs and the band edges take large frozen cores for As. Each charge's start came from a search of many sites, shapes and spins in r²SCAN and HSE06, on an earlier build. HSE06 relaxed those starts. To find two states that a downhill path joins, one charge's structure is then given the other charge and relaxed. Each method relaxed both states at those spins, and followed each along the line through the minima, with closed shells kept unpolarised. Lower electronic states were searched for at both minima's structures, and not at the other points. The points take a looser SCF tolerance than the default, which moved a test's energy by under 0.2 meV. Where the carrier leaves its orbital on the defect, the difference of the two curves is extended as a straight line. Levels have Kumagai and Oba's correction (Phys. Rev. B 89, 195205), and count from that method's own band edges. The ions beyond the cell are added, as a second vibration that a point charge displaces, to the relaxation energies, Huang–Rhys factors, light, barriers and cross-sections. Cross-sections follow Alkauskas, Yan and Van de Walle (Phys. Rev. B 90, 075202), on each method's anharmonic curves. All take HSE06's electron–phonon coupling with the bands within 26 meV of the edge, uncorrected for the cell's charge, and a point charge's Sommerfeld factor at HSE06's harmonic mean mass. That analysis is by our own code. There is no spin–orbit coupling, dispersion term, vibrational entropy or narrowing of the gap by vibrations.", "lab_check": {"result": "This kind missed most of the marks that were set before it was compared with measurements. Only its levels passed. The figures are HSE06's, mostly for Si, Ge and GaN, and no gate oxide or silicon nitride was checked.", "levels": "Passed in HSE06 and DD-r²SCAN, and missed in the other two. 55 of 57 were found, and missed by 0.13 eV on average (10% of the gap), and by up to 0.67. DD-r²SCAN's missed by 0.13, HISS's by 0.18 and r²SCAN's by 0.28. Differences within a host missed by 0.14 eV, which is 90% of their mean size, though those over 0.2 eV had the right sign in 93% of pairs. The only three in oxides (Ga₂O₃ and ZnO) were all about 0.4 eV too shallow (34 to 71% of their depth). HSE06's gaps of GaN and AlN are 8% too narrow, and the other hybrids' 5 to 16% too wide. Oxides' gaps may be further off.", "relaxation_energies": "Missed. 20 were too large by 0.17 eV on average (53% of the measured mean), as an offset and not a factor, and the other hybrids' were larger still. In GaN about 0.07 eV of that comes from how the measured ones are defined. Changes within a host were good to 28%, and those over 0.1 eV had the right sign in 96% of pairs. Ten phonon energies were 37% too low, largely as they leave out the ions beyond the cell.", "light": "Missed. All 16 energies were too low, by 0.45 eV on average (17%; DD-r²SCAN's missed by 12% and HISS's by 11%) and by up to 1.3 in ZnO, though changes over 0.2 eV within a host all had the right sign. Ten widths in GaN were within 11% on average, but their order was unreliable.", "cross_sections": "Missed badly. 30 of 44 got a value. The 16 that release under three times their relaxation energy were off by a median factor of 10, and by up to 10⁵. The other 14 were off by a median factor of about 6,000, and by up to 10¹⁰ or more, nearly all too low, as were all 7 at attractive centres.", "barriers": "Missed. The cross-sections' own had a value for only 11, which missed by 0.02 eV on average, or as much as their size. Of the 16 classical barriers on the curves, 8 were under 0.1 eV, and the rest were 0.12 to 2.3 eV. So a high barrier or a small cross-section here doesn't show that the real capture is slow."}, "known_error": "A random sample, of 69 levels of 25 defects, was repeated in HSE06 in a cell about twice as large, at one k-point. In gaps over 2 eV the levels moved by 0.3% of the gap on average, the relaxation energies by 1.5% of their mean and the barriers by 5% of theirs. In narrower gaps those were 1.3%, 7% and 27%, the last mostly in a few cases. Cross-sections typically moved under twofold, but at worst by over 10⁵ (in Ge). By the later, fuller set of those repeats, about one in nine distances between the minima, and one in seven Huang–Rhys factors, moved by 10% or more. Searching 26 crossings in all coordinates changed their barriers by about 20% of their mean, and lowered 5 by over 0.1 eV. In a small cell, VASP's HSE06 repeated 172 sums of the two relaxation energies to 0.3% of their mean in the wider gaps, and to 0.5% in the narrower. In one more it ended in another electronic state, and was 55% higher. A barrier that rests on an extended curve is rough. Searching 61 defects again, with three times the random moves, found a lower state at 7 of their 183 stable charges (4%).", "definitions": "Q is the mass-weighted distance along the straight line from the higher charge's minimum (x = 0) to the lower's (x = 1). A charge's relaxation energy is its energy at the other's structure above its own minimum. Its phonon energy is from the cell's curvature along Q about that minimum, and its Huang–Rhys factor counts the phonons in its relaxation. A barrier on the curves is the least classical energy at which the two states meet, with the carrier at its band's edge. Tunnelling or a crossing off the line can make a real activation energy far lower, and a repulsive centre's field adds to it. Marcus's is (released − λ)²/4λ, for the mean relaxation energy λ, where the two are within twofold. A capture is inverted if it releases more than the final charge's relaxation energy. Light's energies are vertical ones, between the level and that band's edge. They're given where they lie in the gap and both charges keep the carrier on the defect, and don't show that it glows. A width is at half height, for a Gaussian. It takes one vibration along the line for all those in the cell, and so is narrower than they would give wherever soft and stiff ones both take part. A cross-section is for direct capture by many phonons alone, into one final structure, and is the coefficient over √(3kT/m), with the density-of-states mass. It leaves out capture through excited or hydrogen-like states, other vibrations, Auger capture and light, so a real one can be far larger. The carrier is taken to be in its band, though many oxides trap holes by themselves. A host's atom between the sites, with an empty site beside it, has sometimes just swung aside by about 1 Å, with its bonds whole. A small v is a vacancy.", "notes_with_values_in_HSE06_unless_they_name_another_method": ["Some of these results are doubtful; see the notes after them."], "band_gap_eV": {"HSE06": 1.35, "DD-r²SCAN": 1.35, "HISS": 1.72, "r²SCAN": 0.96}, "level_above_valence_band_eV": {"HSE06": 0.82, "DD-r²SCAN": 0.76, "HISS": 1.02, "r²SCAN": 0.54}, "distance_between_the_minima_u½Å": {"HSE06": 4.68, "DD-r²SCAN": 4.54, "HISS": 4.53, "r²SCAN": 4.41}, "longest_move_of_an_atom_Å": {"HSE06": 0.52, "DD-r²SCAN": 0.5, "HISS": 0.5, "r²SCAN": 0.49}, "part_of_each_relaxation_energy_from_ions_beyond_the_cell_eV": 0.01, "states": [{"charge": 2, "net_spin_μB": 0, "structure_in_HSE06": "One O lies 0.53 Å from a 4-fold site of As, with 3 Ga at 1.95 to 2.03 Å. One Te lies on a 4-fold site of As, with 4 Ga at 2.67 to 2.74 Å. Those two atoms are 3.96 Å apart.", "relaxation_energy_eV": {"HSE06": 0.45, "DD-r²SCAN": 0.45, "HISS": 0.53, "r²SCAN": 0.38}, "phonon_energy_meV": {"HSE06": 13, "DD-r²SCAN": 14, "HISS": 15, "r²SCAN": 13}, "Huang_Rhys_factor": {"HSE06": 33.0, "DD-r²SCAN": 32.0, "HISS": 35.0, "r²SCAN": 29.0}}, {"charge": 1, "net_spin_μB": 1, "structure_in_HSE06": "One O lies 0.63 Å from a 4-fold site of As, with 3 Ga at 1.95 to 2.01 Å. One Te lies on a 4-fold site of As, with 4 Ga at 2.67 to 2.75 Å. Those two atoms are 4.00 Å apart.", "relaxation_energy_eV": {"HSE06": 0.28, "DD-r²SCAN": 0.31, "HISS": 0.34, "r²SCAN": 0.26}, "phonon_energy_meV": {"HSE06": 13, "DD-r²SCAN": 14, "HISS": 15, "r²SCAN": 13}, "Huang_Rhys_factor": {"HSE06": 21.0, "DD-r²SCAN": 22.0, "HISS": 23.0, "r²SCAN": 19.0}}], "electron_capture": {"reaction": "O_As–Te_As(+2) + e⁻ → O_As–Te_As(+1)", "centre": "attractive", "energy_released_eV": {"HSE06": 0.53, "DD-r²SCAN": 0.59, "HISS": 0.7, "r²SCAN": 0.41}, "barrier_on_the_curves_eV": {"HSE06": "not found, as the level stops moving", "DD-r²SCAN": "not found, as the level stops moving", "HISS": "not found, as the level stops moving", "r²SCAN": 0.12}, "Marcus's_barrier_eV": {"HSE06": 0.02, "DD-r²SCAN": 0.03, "HISS": 0.04, "r²SCAN": 0.01}, "emitted_light_eV": {"HSE06": 0.24, "DD-r²SCAN": 0.28, "HISS": 0.35, "r²SCAN": 0.15}, "its_width_at_0_K_eV": {"HSE06": 0.09, "DD-r²SCAN": 0.1, "HISS": 0.1, "r²SCAN": 0.09}, "absorbed_light_that_frees_the_carrier_eV": {"HSE06": 0.98, "DD-r²SCAN": 1.04, "HISS": 1.22, "r²SCAN": 0.8}, "doubts_on_the_cross_section": "An attractive centre often captures much faster through its hydrogen-like states.", "direct_multiphonon_cross_section_at_300_K_cm²": {"r²SCAN": 1.2e-13}, "in_HSE06": {"coupling_eV_per_u½Å": 0.058, "coupling_taken_at": "O_As–Te_As(+1)", "Sommerfeld_factor_at_300_K": 5.9}}, "hole_capture": {"reaction": "O_As–Te_As(+1) + h⁺ → O_As–Te_As(+2)", "centre": "repulsive", "energy_released_eV": {"HSE06": 0.82, "DD-r²SCAN": 0.76, "HISS": 1.02, "r²SCAN": 0.54}, "barrier_rests_on_an_extended_curve_in": "HSE06, DD-r²SCAN and r²SCAN", "barrier_on_the_curves_eV": {"HSE06": 0.09, "DD-r²SCAN": 0.06, "HISS": 0.15, "r²SCAN": 0.02}, "Marcus's_barrier_eV": {"HSE06": 0.14, "DD-r²SCAN": 0.09, "HISS": 0.2, "r²SCAN": 0.04}, "emitted_light_eV": {"HSE06": 0.37, "DD-r²SCAN": 0.31, "HISS": 0.5, "r²SCAN": 0.16}, "its_width_at_0_K_eV": {"HSE06": 0.18, "DD-r²SCAN": 0.18, "HISS": 0.2}, "absorbed_light_that_frees_the_carrier_eV": {"HSE06": 1.11, "DD-r²SCAN": 1.07, "HISS": 1.37, "r²SCAN": 0.8}, "direct_multiphonon_cross_section_at_300_K_cm²": {"HSE06": 3.1e-17, "DD-r²SCAN": 7e-17, "HISS": 3.8e-18, "r²SCAN": 2.9e-16}, "its_range_among_the_hybrids_in_decades": 1.3, "in_HSE06": {"coupling_eV_per_u½Å": 0.0044, "coupling_taken_at": "O_As–Te_As(+2)", "Sommerfeld_factor_at_300_K": 0.13, "coefficient_at_300_K_cm³_per_s": 4.7e-10, "cross_section_cm²": {"150 K": 2.2e-18, "450 K": 8.5e-17}, "its_activation_energy_near_300_K_eV": 0.08}}, "agreement_between_methods": {"the_level_lies": {"in the gap's upper half": "HSE06, DD-r²SCAN, HISS and r²SCAN"}, "the_electron's_capture_is": {"inverted": "HSE06, DD-r²SCAN, HISS and r²SCAN"}, "the_hole's_capture_is": {"inverted": "HSE06, DD-r²SCAN, HISS and r²SCAN"}, "range_of_λ_among_the_hybrids_as_percent_of_its_mean": 17}, "atoms_in_HSE06": {"orbital_that_takes_the_carrier": "By Löwdin's projections at x = 0.4 and one k-point, which can make like atoms differ, it has 32% on Ga7 (mostly p), 7% on Ga1 (mostly p) and 6% on Ga3 (mostly p), and 15% on the half of the atoms that is furthest from the defect.", "bonds_and_near_distances_that_change_most_Å_from_+2_to_+1": ["Ga7–As2 2.391 → 2.458", "As3–Ga7 2.390 → 2.456", "As1–Ga7 2.399 → 2.464", "As1–Ga8 2.486 → 2.454", "As3–Ga10 2.485 → 2.455", "As2–Ga9 2.485 → 2.455"], "columns": "atom | place at x = 0, in Å from the defect's middle | move to x = 1, in Å | moments at x = 0 and 1, in μB | Bader charges likewise", "nearest_atoms": ["O1 | 1.54 -1.24 0.15 | 0.07 0.04 0.06 | 0.00 0.06 | -1.31 -1.33", "Te1 | -1.54 1.24 -0.15 | -0.01 0.00 0.00 | 0.00 0.01 | -0.61 -0.62", "Ga1 | 0.22 -0.33 1.26 | -0.01 -0.02 -0.01 | 0.00 0.04 | 1.08 1.08", "Ga2 | 2.55 -2.68 1.15 | 0.01 -0.01 0.00 | 0.00 0.03 | 1.05 1.06", "Ga3 | 2.53 -0.21 -1.28 | -0.01 -0.02 -0.01 | 0.00 0.04 | 1.06 1.06", "Ga4 | -0.10 2.87 -1.70 | 0.00 -0.01 0.00 | 0.00 0.00 | 0.79 0.79", "Ga5 | -3.19 -0.20 -1.69 | 0.02 -0.02 -0.03 | 0.00 0.00 | 0.80 0.80", "Ga6 | -3.15 2.85 1.37 | 0.00 -0.01 -0.01 | 0.00 0.00 | 0.80 0.80", "Ga7 | -0.50 -3.21 -1.87 | 0.29 0.31 0.30 | 0.00 0.35 | 0.79 0.62", "As1 | -1.67 -1.50 -3.07 | 0.02 -0.05 0.02 | 0.00 0.06 | -0.81 -0.81", "As2 | 1.23 -4.38 -3.05 | -0.05 0.04 0.03 | 0.00 0.06 | -0.80 -0.80", "As3 | -1.67 -4.39 -0.15 | 0.03 0.04 -0.05 | 0.00 0.06 | -0.80 -0.80", "Ga8 | -3.10 -2.96 -4.48 | 0.02 0.01 0.02 | 0.00 0.02 | 0.81 0.81", "Ga9 | -0.25 -5.79 -4.46 | 0.01 0.03 0.03 | 0.00 0.02 | 0.81 0.81", "Ga10 | -3.10 -5.80 -1.62 | 0.03 0.03 0.01 | 0.00 0.02 | 0.81 0.81"]}, "curves_in_HSE06": {"columns": "x | Q in u½Å | the cell's energy in eV above its own minimum, of O_As–Te_As(+2) | of O_As–Te_As(+1). Brackets mark a point that the curve leaves out, as one charge's electrons are changing their state there or before it, and a dash one that wasn't obtained.", "points": ["-2.25 | -10.54 | 2.536 | –", "-1.67 | -7.83 | 1.400 | –", "-1.12 | -5.23 | 0.612 | (0.902)", "-0.56 | -2.61 | 0.147 | 0.534", "0.00 | 0.00 | 0.000 | 0.270", "0.20 | 0.94 | 0.018 | 0.196", "0.40 | 1.87 | 0.072 | 0.125", "0.60 | 2.81 | 0.160 | 0.061", "0.80 | 3.74 | 0.281 | 0.017", "1.00 | 4.68 | 0.435 | 0.000", "1.58 | 7.39 | (1.040) | 0.164", "2.10 | 9.81 | (1.732) | 0.601", "2.67 | 12.52 | (2.575) | 1.371", "3.25 | 15.23 | – | 2.346"]}, "host_crystal": {"primitive_cell_Å": ["2.8340 -2.8341 0.0000", "-2.8340 0.0000 -2.8340", "2.8340 2.8341 0.0000"], "supercell_matrix": [[3, 6, 3], [3, 0, 3], [3, 0, -3]], "nearest_image_Å": 17, "means_over_directions_in_r²SCAN": {"optical_permittivity": 11.67, "static_permittivity": 13.6, "mean_longitudinal_optical_phonon_meV": 36}, "masses_of_one_band_and_valley_in_HSE06": {"electron": {"density_of_states": 0.061, "harmonic_mean": 0.061}, "hole": {"density_of_states": 0.58, "harmonic_mean": 0.13}}}, "notes_on_the_results": {"notes_with_values_in_HSE06_unless_they_name_another_method": ["O_As–Te_As(+1) is never the lowest charge (a negative U), by at least 0.34 eV: +2 and 0 are equal at 0.48 eV from the valence band's edge.", "In the search for starts this pair at +2 lay above its separated parts at every Fermi level, so there it isn't bound, and would last only while they can't move.", "In HSE06, DD-r²SCAN and HISS the level stops moving along the line before it reaches the conduction band. An excited state, which an extended curve may follow, or other motions could still take it there, so this doesn't show that electrons are captured slowly.", "In this host bonds that should be equal can come out slightly unequal. "]}, "run_times": ["HSE06 relaxation and search for lower electronic states in our DFT code, 3 runs (216 atoms): 50 to 76 s each on one H100.", "HSE06 in our DFT code: both charges' relaxations, the points of both curves, and the searches for lower electronic states (216 atoms): 575 s on one H100.", "HSE06 relaxation of the perfect supercell, and band edges in the primitive cell, in our DFT code (216 atoms): 16 s on one H100.", "HSE06 electron–phonon couplings with the band edges in our DFT code (216 atoms): 506 s on one H100.", "DD-r²SCAN in our DFT code: both charges' relaxations, the points of both curves, and the searches for lower electronic states (216 atoms): 580 s on one H100.", "DD-r²SCAN relaxation of the perfect supercell, and band edges in the primitive cell, in our DFT code (216 atoms): 33 s on one H100.", "HISS in our DFT code: both charges' relaxations, the points of both curves, and the searches for lower electronic states (216 atoms): 560 s on one H100.", "HISS relaxation of the perfect supercell, and band edges in the primitive cell, in our DFT code (216 atoms): 32 s on one H100.", "r²SCAN in our DFT code: both charges' relaxations, the points of both curves, and the searches for lower electronic states (216 atoms): 3,868 s on 32 vCPUs (AMD EPYC 9755).", "r²SCAN relaxation of the perfect supercell, and band edges in the primitive cell, in our DFT code (216 atoms): 182 s on 32 vCPUs (Intel Xeon)."]}